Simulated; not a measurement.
{"title": "Infrared bands before and after a step. CH₃* + H* → CH₄(g), at two bonded surface atoms (Ge–CH₃ and Ge–H) on otherwise H-covered Si(110)", "sort": "recombinative desorption", "process": "epitaxy on Si from the vapour, or its doping, pretreatment or contamination", "equation": "CH₃* + H* → CH₄(g)", "surface": "H-covered Si(110): unreconstructed. Each dangling bond bears H, except at the reacting site. The site is two bonded surface atoms (Ge and Ge), of which the first bears CH₃ and the second H. In the equation, * marks a group on the surface.", "series": [{"series": "recombinative desorption, as the reaction changes (crystal: Si; face: (110); cover of the other sites: H; site: two bonded surface atoms; site's atoms: Ge and Ge)", "what_changes": "the reaction", "here": "CH₃* + H* → CH₄(g), at two bonded surface atoms (Ge–CH₃ and Ge–H)"}, {"series": "recombinative desorption, as the site's atoms change (reaction: CH₃* + H* → CH₄(g); crystal: Si; face: (110); cover of the other sites: H; site: two bonded surface atoms)", "what_changes": "the site's atoms", "here": "at two bonded surface atoms (Ge–CH₃ and Ge–H)"}, {"series": "recombinative desorption, as the face changes (reaction: CH₃* + H* → CH₄(g); crystal: Si; cover of the other sites: H; site's atoms: Ge and Ge)", "what_changes": "the face", "here": "(110), at two bonded surface atoms (Ge–CH₃ and Ge–H)"}, {"series": "recombinative desorption, as the site changes (reaction: CH₃* + H* → CH₄(g); crystal: Si; face: (110); cover of the other sites: H; site's atoms: Ge and Ge)", "what_changes": "the site", "here": "at two bonded surface atoms (Ge–CH₃ and Ge–H)"}], "method": {"structures": "The slab has 5 atomic layers, and was built at the bulk's r²SCAN+rVV10 lattice constants. Its lowest layer is held, as is the underside's ending of H. The top's reconstruction and cover were chosen, and weren't tested against others. A learned potential (or in a few steps a rule) proposed the step's product, and r²SCAN+rVV10 in our DFT code relaxed it and the surface before the step. Lower forms may exist. The group at C84 before the step was first turned by half a turn about its bond to Ge5, from the top of its torsion. The periodic cell is 11.53 by 10.87 Å at 90°, with about 10 Å of vacuum along z. For this record each method relaxed all but the 24 held atoms again, in that same cell, by our quasi-Newton optimiser on VASP's forces, to 0.015 eV/Å unless a doubt says otherwise.", "dft": "Plane-wave PAW DFT in VASP 6.6.1, with a cutoff of 520 eV, a 2×2 mesh of k-points shifted from Γ by 0.5 and 0.5 of a step, Gaussian smearing of 0.02 eV, a dipole correction, and no spin unless a note says so. A value is r²SCAN+rVV10's unless it names another method.", "vibrations": "Each method's force constants are from central differences of its forces, at ±0.03 Å, or ±0.015 Å for an H on C, N, O, F or another H. Only the atoms whose positions are listed move: the added and the reacting groups, some other groups whose bond to H the step stretches, shortens or turns, and some of the atoms that hold them. The others are held in place, and atoms that a translation of the slab relates share their constants.", "bands": "A band gathers nearby modes with one assignment, and gives their summed intensity and their mean wavenumber, weighted by the intensities of r²SCAN+rVV10's modes. Another method's modes, and those with every moving H replaced by D, are matched by overlap, and left out where that is poor. Modes under 300 cm⁻¹ aren't given, nor the slab's own, nor most that are dark because like groups move out of phase. A band's coupling is the kinetic energy that the held neighbours would have as free masses, as a share of its own. It's stated from 4%, where the band is less sure, and the band is left out from 8%, or from 30% for a ligand's own motion. Some that are given still lie among the slab's own phonons, and would mix with them.", "assignments": "Our code makes the assignments, by each bond's share of the potential energy and the bends' kinetic energies. Shares are rough for bends, and for bonds in a ring or a bridge, so a name with a share under half is unsure too. “On” lists a group's bonded neighbours, and a dash says nothing of a bond's order. Symmetric and antisymmetric compare a bridge's bonds to like atoms, and otherwise the like bonds of the atom that is named first. A force constant is the Cartesian one between the bond's two atoms, along the bond, and not a valence one.", "intensities": "An intensity is the usual double-harmonic one, per mole of cells, for only the named directions of the field. The normal one is from the slope of the whole cell's dipole, so it includes the slab's screening, and is that for a field in the vacuum. That slope is found from the forces in fields of ±0.1 V/Å. The in-plane one sums both directions, from PBEsol's Born charges by perturbation theory, with no dipole correction. These are rough on so few k-points, and what their sum misses zero by is taken off the slab's own heavy atoms.", "anharmonicity": "“With anharmonicity” is an estimate for stretches of H, which takes each bond as a Morse oscillator whose exponent is from DFT's forces at ±0.06 Å, with one exponent for all of a carbon's H. It's rough for hydrogen-bonded groups."}, "known_errors": ["Against 31 measured bands of groups on semiconductors, r²SCAN+rVV10's wavenumbers (with anharmonicity for stretches of H, and otherwise harmonic) are a median 0.6% off, or 12 cm⁻¹, with 12 too high. 30 are within 6%, and the worst is 7% off. Of 23 differences of 20 cm⁻¹ or more between like bands, 23 have the right sign, and their median error is 30%. That passed our marks, which were a median of 2.5%, nine in ten within 6%, four signs in five, and differences to 50%.", "Intensities weren't checked on surfaces. In 21 measured bands of 8 small gases, r²SCAN+rVV10's are a median 18% off, and lie between 0.7 and 1.6 times the measured ones, which are themselves unsure by 10 to 20%.", "On 10 structures, letting one more shell of atoms move moved the bands above 1200 cm⁻¹ by a median of under 0.1% (at most 0.9%), and moved or split the lower ones by a median 0.7% (at most 7.4%). The former's intensities of over 10 km/mol changed by a median of under 1% (at most 87%).", "On 10 structures, a cutoff of 800 eV with finer grids (or on a metal a finer k-mesh and semicore shells) moved the bands above 1200 cm⁻¹ by a median 0.4% (at most 0.9%), and moved or split the lower ones by a median 0.2% (at most 2.1%). The former's intensities of over 10 km/mol changed by a median 3% (at most 25%).", "Wavenumbers are unscaled, and are for this one structure at rest, with its periodic images moving in phase. Overtones, Fermi resonances, line widths, temperature, other conformers and sites, and coupling to groups that are held are all left out."], "before_the_step": {"moving_atoms": "Ge₂CH₄", "modes_given": "12 of 21", "bands": [{"assignment": "antisymmetric C–H stretch of CH₃ on Ge", "at": "C84", "modes": 2, "harmonic_per_cm": {"r²SCAN+rVV10": 3132, "rev-vdW-DF2": 3045, "PBEsol": 3058}, "range_per_cm": [3125, 3142], "with_anharmonicity_per_cm": 3004, "harmonic_with_D_per_cm": 2319, "normal_intensity_km_per_mol": {"r²SCAN+rVV10": 0.1, "rev-vdW-DF2": 0.1, "PBEsol": 0.0}, "in_plane_intensity_km_per_mol": {"PBEsol": 0.3}, "bond_Å": {"r²SCAN+rVV10": 1.09, "rev-vdW-DF2": 1.099, "PBEsol": 1.101}, "force_constant_eV_per_Å2": 31.0}, {"assignment": "symmetric C–H stretch of CH₃ on Ge", "at": "C84", "modes": 1, "harmonic_per_cm": {"r²SCAN+rVV10": 3029, "rev-vdW-DF2": 2950, "PBEsol": 2953}, "with_anharmonicity_per_cm": 2901, "harmonic_with_D_per_cm": 2169, "normal_intensity_km_per_mol": {"r²SCAN+rVV10": 4.3, "rev-vdW-DF2": 4.0, "PBEsol": 2.9}, "in_plane_intensity_km_per_mol": {"PBEsol": 1.8}, "bond_Å": {"r²SCAN+rVV10": 1.091, "rev-vdW-DF2": 1.1, "PBEsol": 1.101}, "force_constant_eV_per_Å2": 30.9}, {"assignment": "Ge–H stretch of GeH on Ge and two Si", "at": "Ge2", "modes": 1, "harmonic_per_cm": {"r²SCAN+rVV10": 2054, "rev-vdW-DF2": 1967, "PBEsol": 1993}, "with_anharmonicity_per_cm": 1973, "harmonic_with_D_per_cm": 1462, "normal_intensity_km_per_mol": {"r²SCAN+rVV10": 16, "rev-vdW-DF2": 15, "PBEsol": 13}, "in_plane_intensity_km_per_mol": {"PBEsol": 150}, "bond_Å": {"r²SCAN+rVV10": 1.542, "rev-vdW-DF2": 1.557, "PBEsol": 1.55}, "force_constant_eV_per_Å2": 14.7}, {"assignment": "antisymmetric deformation of CH₃ on Ge", "at": "C84", "modes": 2, "harmonic_per_cm": {"r²SCAN+rVV10": 1440, "rev-vdW-DF2": 1401, "PBEsol": 1374}, "harmonic_with_D_per_cm": 1041, "normal_intensity_km_per_mol": {"r²SCAN+rVV10": 1.3, "rev-vdW-DF2": 1.2, "PBEsol": 1.5}, "in_plane_intensity_km_per_mol": {"PBEsol": 24}}, {"assignment": "umbrella of CH₃ on Ge", "at": "C84", "modes": 1, "harmonic_per_cm": {"r²SCAN+rVV10": 1223, "rev-vdW-DF2": 1196, "PBEsol": 1175}, "harmonic_with_D_per_cm": 946, "normal_intensity_km_per_mol": {"r²SCAN+rVV10": 2.6, "rev-vdW-DF2": 2.1, "PBEsol": 3.1}, "in_plane_intensity_km_per_mol": {"PBEsol": 18}}, {"assignment": "rock of CH₃ on Ge", "at": "C84", "modes": 2, "harmonic_per_cm": {"r²SCAN+rVV10": 784, "rev-vdW-DF2": 770, "PBEsol": 761}, "range_per_cm": [781, 787], "harmonic_with_D_per_cm": 598, "normal_intensity_km_per_mol": {"r²SCAN+rVV10": 0.2, "rev-vdW-DF2": 0.1, "PBEsol": 0.2}, "in_plane_intensity_km_per_mol": {"PBEsol": 370}}, {"assignment": "bend of GeH on Ge and two Si", "at": "Ge2", "modes": 2, "harmonic_per_cm": {"r²SCAN+rVV10": 578, "rev-vdW-DF2": 555, "PBEsol": 547}, "range_per_cm": [573, 580], "harmonic_with_D_per_cm": 412, "normal_intensity_km_per_mol": {"r²SCAN+rVV10": 0.9, "rev-vdW-DF2": 0.9, "PBEsol": 1.1}, "in_plane_intensity_km_per_mol": {"PBEsol": 480}}, {"assignment": "Ge–C stretch of CH₃ on Ge", "at": "C84", "modes": 1, "harmonic_per_cm": {"r²SCAN+rVV10": 564, "rev-vdW-DF2": 542, "PBEsol": 561}, "harmonic_with_D_per_cm": 520, "normal_intensity_km_per_mol": {"r²SCAN+rVV10": 2.3, "rev-vdW-DF2": 2.3, "PBEsol": 1.8}, "in_plane_intensity_km_per_mol": {"PBEsol": 51}, "bond_Å": {"r²SCAN+rVV10": 1.971, "rev-vdW-DF2": 1.985, "PBEsol": 1.967}, "force_constant_eV_per_Å2": 11.2}], "agreement": "rev-vdW-DF2's wavenumbers lie a mean 3.0% below r²SCAN+rVV10's, and it agrees on the order of 1 of 1 pair of bands 20 to 200 cm⁻¹ apart. PBEsol's wavenumbers lie a mean 3.1% below r²SCAN+rVV10's, and it agrees on the order of 1 of 1 pair of bands 20 to 200 cm⁻¹ apart.", "positions_Å": "Ge2 3.82 1.33 13.64; Ge5 5.80 2.71 13.71; H83 3.79 0.42 14.89; C84 5.79 3.64 15.44; H85 5.78 2.88 16.22; H86 6.68 4.26 15.56; H87 4.90 4.26 15.54"}, "difference_spectrum": {"about": "r²SCAN+rVV10's harmonic spectrum of the moving groups alone, after the step less before, for a field along the normal, with Gaussian lines 20 cm⁻¹ wide at half height. These are its largest peaks above 950 cm⁻¹ that come from the bands given, each as the km/mol of one line of the same height. A band that only shifts makes a loss beside a gain, though one of the two can be too low or too weak to be listed. Gases aren't included. Nor are any groups that were held, whose intensities can change by as much or more, as an adsorbate screens or turns them.", "peaks": [{"per_cm": 3029, "loss": 4.3, "mostly": "symmetric C–H stretch of CH₃ on Ge"}, {"per_cm": 2054, "loss": 16, "mostly": "Ge–H stretch of GeH on Ge and two Si"}, {"per_cm": 1440, "loss": 1.2, "mostly": "antisymmetric deformation of CH₃ on Ge"}, {"per_cm": 1223, "loss": 2.6, "mostly": "umbrella of CH₃ on Ge"}]}, "notes": ["No bands were calculated after the step, where the reacting site has only bare atoms."], "run_times": ["r²SCAN+rVV10 relaxation in VASP, after a rough warm-up in PBEsol (87 atoms): 919 s on 32 vCPUs (Intel Xeon).", "r²SCAN+rVV10 force constants and dipole derivatives by finite differences in VASP, after a rough warm-up in PBEsol, 2 runs (87 atoms): 2,870 to 5,322 s each on 32 vCPUs (AMD EPYC, Intel Xeon).", "r²SCAN+rVV10 forces in two fields along the normal in VASP, after a rough warm-up in PBEsol (87 atoms): 656 s on 32 vCPUs (AMD EPYC).", "rev-vdW-DF2 relaxation in VASP, after a rough warm-up in PBEsol (87 atoms): 833 s on 16 vCPUs (Intel Xeon).", "rev-vdW-DF2 force constants and dipole derivatives by finite differences in VASP, after a rough warm-up in PBEsol (87 atoms): 5,060 s on 16 vCPUs (Intel Xeon).", "rev-vdW-DF2 forces in two fields along the normal in VASP, after a rough warm-up in PBEsol (87 atoms): 504 s on 16 vCPUs (Intel Xeon).", "PBEsol relaxation in VASP, after a rough warm-up in PBEsol (87 atoms): 403 s on 16 vCPUs (Intel Xeon).", "PBEsol force constants and dipole derivatives by finite differences in VASP, after a rough warm-up in PBEsol (87 atoms): 3,053 s on 16 vCPUs (Intel Xeon).", "PBEsol Born charges by perturbation theory in VASP, after a rough warm-up in PBEsol (87 atoms): 1,232 s on 16 vCPUs (Intel Xeon).", "PBEsol forces in two fields along the normal in VASP, after a rough warm-up in PBEsol (87 atoms): 301 s on 16 vCPUs (Intel Xeon)."]}